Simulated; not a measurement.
{"formula": "Ti3ZnGa2", "space_group": "P4/mmm", "property": "Bader charges", "method": {"name": "r²SCAN, with Bader's analysis of the density", "program": "our DFT code", "known_error": "In our tests on over 100 crystals, our DFT code's and VASP's mean charges of an element differed by 0.01 e in the median, and by about 0.3 e at most, in perchlorates, where our DFT code's match a calculation with all the electrons."}, "notes": ["Sites are numbered by element in the order of the structure's list, and are given only where an element's atoms differ by 0.05 e or more.", "A Bader charge is not an oxidation state: in a salt it's usually smaller, and in an alloy it also counts how the atoms share the space.", "Our own script averages the atoms' charges, and gives any maximum of the density on a bond between two like atoms of a non-metal or metalloid to those atoms.", "Electrons between the atoms, as in an electride, count as an atom's unless the density has a maximum there.", "The remaining notes are on the crystal's structure and ground state.", "r²SCAN can give a metal moments that are too large, or that the real one lacks, and can choose the wrong order."], "caution": "The crystal's structure or ground state is in some doubt; see the notes after the results.", "structure": {"cell": {"a": 2.799, "c": 11.864}, "sites": [["Ti", "1a", 0, 0, 0], ["Ti", "2g", 0, 0, 0.3342], ["Zn", "1d", 0.5, 0.5, 0.5], ["Ga", "2h", 0.5, 0.5, 0.1662]], "relaxed_in": "r²SCAN", "starting_structure": "a calculated one from the Alexandria database"}, "values": {"mean_charges_e": {"Ti": 0.99, "Zn": -0.98, "Ga": -0.99}, "charges_of_unlike_sites_e": {"Ti1": 0.95, "Ti2": 1.01}, "mean_basin_volumes_Å3": {"Ti": 12.0, "Zn": 18.4, "Ga": 19.2}}, "ground_state": {"method": "r²SCAN", "program": "our DFT code", "energy_above_hull_meV_per_atom": 24, "magnetic_order": "antiferromagnetic", "kind_of_order_is_decided_in_this_method": false}, "notes_on_the_results": {"notes": ["The remaining notes are on the crystal's structure and ground state.", "The magnetic order is undecided, since the lowest states are too close to rank with confidence."]}, "run_times": {"this_property": ["Our DFT code, r²SCAN single point with Bader charges, 2 runs (12 atoms, 800 k-points, spin-polarised): 37 to 48 s each on 16 vCPUs (AMD EPYC)."]}}